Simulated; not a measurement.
{"series": "Rh(CH2CHCH2)(CO)2* + O* → Rh(CH2CHCH2)(CO)* + CO2*, on the clean faces of conductors", "what_changes": "the face", "about": "These values are gathered from the members' own records, and the series may have further members that aren't given here. A pair of members is compared in the methods that have both. The methods disagree on it if two put it in opposite orders, each by more than any stated margin, and it's otherwise too close to tell if one is within that margin. Signs are counted likewise. A percentage is null where the mean size is within the margin. Agreement between methods doesn't show that they're right.", "quantities": [{"quantity": "the reaction's energy, in eV", "methods_and_checks": ["Plane-wave PAW DFT. rev-vdW-DF2 made the structures and vibrations, from starts that learned potentials proposed, and r²SCAN+rVV10, optB88-vdW and RPBE are single points on those structures. optB88-vdW is close kin to rev-vdW-DF2, so their agreement shows little, and RPBE has no dispersion, so it binds large fragments too weakly. A star marks what is adsorbed. Each fragment is alone in its cell on a clean face, where a film that grows is crowded and rough. Energies are electronic, with no zero-point energy unless they say so. Against 9 binding energies of H, O and small molecules on Ru, Rh and Ir, derived from measurements, the mean absolute error was 0.33 eV (29% of the mean size) in rev-vdW-DF2, 0.49 (43%) in r²SCAN+rVV10, 0.33 (29%) in optB88-vdW and 0.29 (25%) in RPBE. In rev-vdW-DF2, all of them were too strong. RPBE's error is mostly that of NH₃ and two alkanes, which it binds too weakly or not at all. In rev-vdW-DF2, 7 differences between them of over 0.2 eV (0.61 on average) were 25% off, and 100% had the right sign. So rev-vdW-DF2 missed our pass mark (0.2 eV and 25%, with differences under 50% off and 85% right in sign). Trends between faces are barely tested. No measured case had a halogen, a precursor or a large ligand, or was on Mo or a compound. In all 26 whole reactions that were checked against tabulated enthalpies (of metal halides, carbonyls and RuO₄), all four methods put the way from the gaseous precursor to the film too far uphill, by a mean 1.6 to 1.9 eV a molecule (47% to 57% of the mean size). Their spread doesn't show this error, and how it's shared among the steps is unknown."], "members": [{"member": "Rh(100)", "rev-vdW-DF2": 0.43, "r²SCAN+rVV10": 0.4, "optB88-vdW": 0.44, "RPBE": 0.51}, {"member": "Rh(111)", "rev-vdW-DF2": 0.84, "r²SCAN+rVV10": 1.02, "optB88-vdW": 0.79, "RPBE": 0.24}, {"member": "Rh(211)", "rev-vdW-DF2": 0.23, "r²SCAN+rVV10": 0.03, "optB88-vdW": 0.32, "RPBE": 0.57}], "agreement": {"margin": 0.05, "all methods but RPBE": {"on_each_member's_sign": {"agree": 2, "disagree": 0, "too_close_to_tell": 1}, "on_each_pair's_order": {"agree": 3, "disagree": 0}}, "all methods": {"on_each_member's_sign": {"agree": 2, "disagree": 0, "too_close_to_tell": 1}, "on_each_pair's_order": {"agree": 0, "disagree": 3}}, "r²SCAN+rVV10 against rev-vdW-DF2": {"on_each_member's_sign": {"agree": 2, "disagree": 0, "too_close_to_tell": 1}, "on_each_pair's_order": {"agree": 3, "disagree": 0}, "mean_difference": -0.0167, "mean_absolute_difference_as_percent_of_the_mean_size": 27.3, "mean_absolute_difference_in_changes_between_members_as_percent_of_their_mean_size": 62.3}, "optB88-vdW against rev-vdW-DF2": {"on_each_member's_sign": {"agree": 3, "disagree": 0}, "on_each_pair's_order": {"agree": 3, "disagree": 0}, "mean_difference": 0.0167, "mean_absolute_difference_as_percent_of_the_mean_size": 10.0, "mean_absolute_difference_in_changes_between_members_as_percent_of_their_mean_size": 23.0}, "RPBE against rev-vdW-DF2": {"on_each_member's_sign": {"agree": 3, "disagree": 0}, "on_each_pair's_order": {"agree": 0, "disagree": 3}, "mean_difference": -0.06, "mean_absolute_difference_as_percent_of_the_mean_size": 68.0, "mean_absolute_difference_in_changes_between_members_as_percent_of_their_mean_size": 154.1}}}, {"quantity": "the barrier, as the rise from the reactants to the highest of them, the top and the products, in eV", "methods_and_checks": ["Plane-wave PAW DFT. rev-vdW-DF2 made the structures and vibrations, from starts that learned potentials proposed, and r²SCAN+rVV10, optB88-vdW and RPBE are single points on those structures. optB88-vdW is close kin to rev-vdW-DF2, so their agreement shows little, and RPBE has no dispersion, so it binds large fragments too weakly. A star marks what is adsorbed. Each fragment is alone in its cell on a clean face, where a film that grows is crowded and rough. Energies are electronic, with no zero-point energy unless they say so. Against 15 barriers of small molecules on Ru, Rh, Ir and NiAl, derived from measurements (three are those of functionals that match molecular beams, one of them RPBE), the mean absolute error was 0.41 eV (46% of the mean size) in rev-vdW-DF2, 0.50 (55%) in r²SCAN+rVV10, 0.35 (39%) in optB88-vdW and 0.16 (18%) in RPBE. On average rev-vdW-DF2 put the 7 from the gas 0.56 eV (77%) too low, the 5 splittings on the surface 0.29 eV (31%) too low and the 3 recombinations 0.28 eV (22%) too high. In rev-vdW-DF2, 29 differences between them of over 0.2 eV (0.87 on average) were 58% off, and 86% had the right sign. So rev-vdW-DF2 missed our pass mark (0.2 eV and 25%, with differences under 50% off and 85% right in sign). RPBE met it. Trends between faces are barely tested. No measured case had a halogen, a precursor or a large ligand, or was on Mo or a silicide. In all 26 whole reactions that were checked against tabulated enthalpies (of metal halides, carbonyls and RuO₄), all four methods put the way from the gaseous precursor to the film too far uphill, by a mean 1.6 to 1.9 eV a molecule (47% to 57% of the mean size). Their spread doesn't show this error, and how it's shared among the steps is unknown."], "members": [{"member": "Rh(100)", "rev-vdW-DF2": 1.1, "r²SCAN+rVV10": 1.21, "optB88-vdW": 1.07, "RPBE": 1.08}, {"member": "Rh(111)", "note": "On the lowest proposed path DFT couldn't converge this step's saddle, so the barrier is only an estimate, which may be too high or too low. ", "rev-vdW-DF2": 1.68, "r²SCAN+rVV10": 1.83, "optB88-vdW": 1.69, "RPBE": 1.77}, {"member": "Rh(211)", "rev-vdW-DF2": 1.48, "r²SCAN+rVV10": 1.56, "optB88-vdW": 1.47, "RPBE": 1.66}], "agreement": {"margin": 0.05, "all methods but RPBE": {"on_each_member's_sign": {"agree": 3, "disagree": 0}, "on_each_pair's_order": {"agree": 3, "disagree": 0}}, "all methods": {"on_each_member's_sign": {"agree": 3, "disagree": 0}, "on_each_pair's_order": {"agree": 3, "disagree": 0}}, "r²SCAN+rVV10 against rev-vdW-DF2": {"on_each_member's_sign": {"agree": 3, "disagree": 0}, "on_each_pair's_order": {"agree": 3, "disagree": 0}, "mean_difference": 0.113, "mean_absolute_difference_as_percent_of_the_mean_size": 8.0, "mean_absolute_difference_in_changes_between_members_as_percent_of_their_mean_size": 12.1}, "optB88-vdW against rev-vdW-DF2": {"on_each_member's_sign": {"agree": 3, "disagree": 0}, "on_each_pair's_order": {"agree": 3, "disagree": 0}, "mean_difference": -0.01, "mean_absolute_difference_as_percent_of_the_mean_size": 1.2, "mean_absolute_difference_in_changes_between_members_as_percent_of_their_mean_size": 6.9}, "RPBE against rev-vdW-DF2": {"on_each_member's_sign": {"agree": 3, "disagree": 0}, "on_each_pair's_order": {"agree": 3, "disagree": 0}, "mean_difference": 0.0833, "mean_absolute_difference_as_percent_of_the_mean_size": 6.8, "mean_absolute_difference_in_changes_between_members_as_percent_of_their_mean_size": 34.5}}}]}